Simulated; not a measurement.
{"formula": "Sr3BiN", "space_group": "Pm-3m", "property": "point defect", "of": {"defect": "Te on Bi's site"}, "method": {"name": "HSE06 supercell at one k-point, with the atoms held where r²SCAN+rVV10 left them after a search in PBEsol, and corrected for its size", "program": "VASP 6.6.1, with our DFT code for the band gap and the permittivities, and pydefect 0.10.1 for the correction", "known_error": "Twenty donors' levels were 0.13 eV from measured ones on average, but the eight deeper than 0.1 eV were 0.3 off and the worst 1.2."}, "notes": ["Charges from +1 to −1 were calculated, in a supercell of 50 atoms whose images lie 11.6 Å apart. There, at one mean-value k-point, away from Γ, VASP relaxed nine defect structures with PBEsol, and then, with r²SCAN+rVV10, the best at each charge that the defect held. A relaxation stops, often at its first step in the second functional, once it is predicted to gain under 4 meV more in the first or 8 meV in the second, and that gain is counted. One that runs out of steps may have up to 50 meV left. The size correction (after Kumagai and Oba) uses a static permittivity of 28.", "Only the nearest neighbours are listed, so longer bonds may be left out.", "A shallow level's depth isn't the hybrid's own, since the model takes its mass and permittivity from the study in r²SCAN.", "The remaining notes are on the crystal's structure and ground state.", "The ground state's two gaps alone don't show whether spin–orbit coupling has inverted the bands.", "Without spin–orbit coupling, the gap in r²SCAN+rVV10 of a compound of Pb, Bi or Po can be far wider than the real one, as it is in PbTe and Bi₂Te₃.", "With spin–orbit coupling a gap in r²SCAN+rVV10 is usually too narrow, unless the bands are inverted, so it needn't be nearer the real one than the gap without."], "caution": "Some of these results are doubtful; see the notes after them.", "values": {"host_band_gap_eV": 0.92, "stable_charges": [1, 0], "transition_levels": [{"charges": "+1/0", "above_valence_band_eV": 0.92, "below_conduction_band_eV": 0.0, "kind": "shallow donor"}]}, "structure": {"cell": {"a": 5.199}, "sites": [["Sr", "3c", 0, 0.5, 0.5], ["Bi", "1a", 0, 0, 0], ["N", "1b", 0.5, 0.5, 0.5]], "relaxed_in": "r²SCAN+rVV10", "starting_structure": "a calculated one from the Materials Project"}, "ground_state": {"method": "r²SCAN+rVV10", "program": "our DFT code", "energy_above_hull_meV_per_atom": 0, "magnetic_order": "none"}, "notes_on_the_results": {"notes": ["VASP then ran HSE06 on two of the defect's structures and on the perfect cell, with the atoms held. Those are the states that were stable in r²SCAN or might become so, and the hybrid hasn't tested any other charge. The valence-band top is the perfect cell's highest level, moved by r²SCAN's step from its k-point to the true top, and the gap of 0.9 eV is HSE06's by our DFT code. These values leave out spin–orbit coupling, which narrows the ground state's gap by 0.21 eV.", "As the Fermi level rises through the gap, the defect's charge goes from +1 to 0. (+1/0) is shallow: no deeper state of its electron was found, and a hydrogen-like model with a calculated band mass of 0.32 free-electron masses binds it by under 0.01 eV. No negative state was found to be stable in the gap.", "Counting from the valence-band top, the study from r²SCAN+rVV10's energies, in the same gap, has (+1/0) shallow, under 0.01 eV from the conduction-band bottom by a hydrogen-like model.", "At a charge of +1, it has 12 Sr at 3.71 Å and 8 N at 4.48 Å, where Bi had 12 Sr at 3.68 Å and 8 N at 4.50 Å.", "In HSE06 some of the charge is in a band at a charge of 0, so that state is left out.", "At a charge of −1 the extra electrons spread widely from each of the search's usual starting structures that settled in PBEsol, whose conduction band lies too low. So three distorted starting structures were relaxed again at a k-point where that band lies 0.49 eV higher. None gave a settled structure with those electrons localised in the gap. A DX centre isn't ruled out.", "These further numbers aren't settled. A state at a charge of 0 isn't counted, since some of the charge is in a band. If it is counted, then by HSE06's own states, at +1 and 0, (+1/0) lies 0.28 eV inside the conduction band. The energy of so spread an electron depends on the cell. At its one k-point, the perfect crystal's lowest empty level lies 0.50 eV above the conduction-band bottom, and the electron gains up to 0.09 eV by exchange with itself.", "The remaining notes are on the crystal's structure and ground state.", "Learned potentials relaxed some other structures of this formula and put them higher, and DFT didn't calculate them, so one may still be lower."]}, "run_times": {"this_property": ["Our DFT code, r²SCAN single point, 2 runs (5 atoms): 5 s (54 k-points) and 6 s (256 k-points) on 4 vCPUs (AMD EPYC).", "Our DFT code, r²SCAN single point with band energies, 3 runs (5 atoms): from 5 s (256 k-points, bands at 2 k-points) to 10 s (256 k-points, bands at 44 k-points) on 4 vCPUs (AMD EPYC), summing to 21 s.", "Our DFT code, HSE06 single point (5 atoms, 108 k-points): 14 s on 16 vCPUs (AMD EPYC).", "Our DFT code, r²SCAN DFPT Γ-point phonons, permittivity and Born charges with their ground state (5 atoms, 256 k-points, 2,048-point k-mesh for the density and further k-points of its own for the field's response): 26 s on 16 vCPUs (AMD EPYC).", "pydefect, finite-size charge corrections, 9 runs: 2 to 3 s each on 4 vCPUs (AMD EPYC), summing to 19 s.", "Its runs, timed or not, include those on the perfect crystal, and the semilocal search for the defect's structures."]}}